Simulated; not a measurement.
{"formula": "WCl4", "space_group": "P-1", "property": "orbital make-up of the electronic states", "method": {"name": "r²SCAN+U+rVV10 (U = 3 eV on W), with Löwdin's projections of the states", "program": "our DFT code", "known_error": "In our tests on eleven compounds of Cr to Ni, VASP's U, which acts on other orbitals than our DFT code's, gave the d states 1 to 9 points more of the valence edge, in one made the lowest empty state another band's, and moved the d states' centre up by up to 0.4 eV and the anion's p down by up to 0.6 in the five where those were compared, while another choice of orbitals often changes a share by 10 to 60% of itself."}, "notes": ["Our DFT code projects the states on free atoms' orbitals, made orthogonal by Löwdin's method, and our own script averages over energy, so counts and shares are approximate.", "A shell's centre is the mean energy of the middle 80% of its filled states, over all its element's atoms, and its marks are the means around their 10% and 90% points. Its count includes its share of the bonds, so a formally empty shell has one too.", "Energies are from the valence-band top, and states are counted down to −17 eV. A shell may have gaps between its marks, so its centre is a mean and needn't be a level. Weight in a distant band can pull a mark far out, and the centre too.", "The U lowers the filled states of the shell that it acts on and raises the empty ones, so these figures depend on its size.", "The shares of the highest filled and the lowest empty state are means over any states that are degenerate with them. Those within 0.3 eV can differ, since a flatter band nearby can outweigh that state.", "The rest of the states lies in shells that aren't named, such as most elements' outer s, or in no orbital, as between the atoms. Most metals' empty p shells aren't projected on, so their neighbours' counts and shares take in part of that weight.", "These states are calculated without spin–orbit coupling, which would split W 5d.", "The remaining notes are on the crystal's structure and ground state.", "The magnetic orders were compared without spin–orbit coupling, which is strong on W, and can change which is lowest.", "r²SCAN+U+rVV10 can choose the wrong magnetic order, or give one to a crystal that really has none.", "With a U, an order of the d orbitals can distort a crystal far more than it really does."], "caution": "The crystal's structure or ground state is in some doubt; see the notes after the results.", "values": {"filled_shells": {"W 5d": {"electrons_per_atom": 4.2, "centre_eV": null, "lower_mark_eV": null, "upper_mark_eV": -1.0}, "Cl 3p": {"electrons_per_atom": 5.3, "centre_eV": -3.14, "lower_mark_eV": -5.3, "upper_mark_eV": -1.4}}, "shares_within_0.3_eV_of_the_valence_band_top_percent": {"Cl 3p": 62, "W 5d": 36, "the rest": 1}, "shares_within_0.3_eV_of_the_conduction_band_bottom_percent": {"W 5d": 66, "Cl 3p": 31, "the rest": 2}, "shares_of_the_highest_filled_state_percent": {"Cl 3p": 63, "W 5d": 36, "the rest": 1}, "shares_of_the_lowest_empty_state_percent": {"W 5d": 67, "Cl 3p": 31, "the rest": 3}}, "structure": {"cell": {"a": 6.724, "b": 6.839, "c": 6.901, "alpha": 104.88, "beta": 106.7, "gamma": 115.57}, "sites": [["W", "2i", 0.2459, 0.2465, 0.0004], ["Cl", "2i", 0.0221, 0.7996, 0.8192], ["Cl", "2i", 0.0363, 0.7713, 0.3012], ["Cl", "2i", 0.4701, 0.7349, 0.6989], ["Cl", "2i", 0.4792, 0.6938, 0.1745]], "relaxed_in": "r²SCAN+U+rVV10 (U = 3 eV on W)", "starting_structure": "a calculated one from the Materials Project"}, "ground_state": {"method": "r²SCAN+U+rVV10", "program": "our DFT code", "energy_above_hull_meV_per_atom": 31, "magnetic_order": "antiferromagnetic"}, "notes_on_the_results": {"notes": ["Part of W 5d lies far down, among the s bands, which pull its lower mark down to −9.2 eV, and can pull its centre too, which comes out at −3.94 eV, so neither is given as a value.", "The remaining notes are on the crystal's structure and ground state.", "The crystal's relaxation began in space group C2/m with 10 atoms in the primitive cell, and didn't keep that symmetry.", "Another structure of this formula, one built by analogy with a form of MoCl₄, in space group P2/c, lies 29 meV per atom below the crystal.", "The electrons with a U may settle in several states, and this is the lowest that a search found in this cell.", "The gap in r²SCAN+U+rVV10 may be too narrow, but a U on Mo or W can also open a gap in a crystal that is really a metal."]}, "run_times": {"this_property": ["Our DFT code, r²SCAN+U+rVV10 single point with density of states (20 atoms, 48 k-points, 486-point k-mesh for the density of states, spin-polarised): 2.3 min on 16 vCPUs (AMD EPYC)."]}}